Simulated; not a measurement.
{"material": "amorphous SiO₂/largely crystalline HfO₂ with an oxide layer of 75% Dy and 25% Sr", "family": "dipole layers between amorphous silica and largely crystalline hafnia", "design": {"dopant": "Dy", "codopant": "Sr", "share": 25}, "added_cations_1e14_per_cm2": {"Dy": 5.44, "Sr": 1.81}, "method": "Learned potentials made this structure. NEP89 quenched the two films, and PET-MAD relaxed them, and then, with every mass set to 25 u, melted the middle of the stack at 5000 K, held it at 3200 K for 4.5 ps, cooled it to 1400 K in 9 ps and then to 100 K, and relaxed it. r²SCAN in our DFT code at 500 eV (PAW, Γ point, dipole correction) then relaxed it for up to 12 steps, towards 0.12 eV/Å. Atoms tagged 0 stayed where the potentials put them, and those tagged 2 moved as one body. The undoped stacks' and crystalline oxides' values were calculated beforehand in our DFT code, with the same PAW files. A threshold shift is the vacuum step of a blank, which is the same stack with a layer of HfO₂, less this stack's. The learned potential is poor for open 4f shells, so it melted Y in place of Dy, and only the DFT relaxation tells the two apart. There Dy is trivalent, with its 4f electrons held in the core, so their levels are left out of the gap.", "check_against_measurements": "This method missed its check: for six elements, differences between mean shifts were 0.32 V off, where 0.25 was allowed and predicting no change gives 0.44. That supports a large change's direction, and not its size. The other quantities are unchecked. Measured with Dy alone, in other stacks: about −0.25 V from a 1 nm cap, of which an unknown share reached the interface (Van Elshocht et al., Journal of Vacuum Science and Technology B 27, 209, 2009). Measured with Sr alone, in other stacks: the most negative of five caps of unknown dose (Kirsch et al., Applied Physics Letters, 2008), whose shifts were 0.25 to 0.6 V in size (Sivasubramani et al., VLSI Symposium 2007).", "limits": "There is no silicon channel, gate metal or fixed charge, and the layer was put at the interface by hand. The potentials have no explicit long-range electrostatics. PET-MAD's energies favour large dipoles more than r²SCAN's do, so it probably exaggerates differences between layers. The slab's free faces can set its gap. The melt's height is fixed by an assumed volume for each oxide, which the added thickness mostly repeats.", "note": "This is one small glass. Its step scatters from glass to glass by 0.6 to 1.2 V, depending on the layer, so only the mean of many is a prediction. A state's shares are as our DFT code divides it among the atoms, and another division would give other shares.", "caution": "Some of these results are doubtful; see the notes after them.", "zero_of_the_shifts": "The blank only adds HfO₂ to HfO₂, which should shift nothing, yet its vacuum step lies 0.26 ± 0.05 V from that of the stack with no layer, for an unknown cause. So the zero of these shifts is unsure by about that much, and those from the blank were mostly more negative than the measured ones.", "threshold_shift_of_all_cells_V": {"mean": -0.654, "standard_error": 0.077, "cells": 128, "mean_from_the_stack_with_no_layer": -0.39}, "r2SCAN": {"vacuum_step_hafnia_less_silica_eV": -0.206, "slab_gap_eV": 3.968, "highest_filled_state_shares": {"O": 0.94, "Si": 0.01, "Hf": 0.01, "Sr": 0.01, "Dy": 0.03}, "lowest_empty_state_shares": {"O": 0.64, "Si": 0.33, "Hf": 0.02, "Sr": 0.01, "Dy": 0.01}, "threshold_shift_V": -0.762, "largest_force_left_eV_per_angstrom": 0.833, "dopants": {"Dy": {"effective_coordination_number": 5.02, "oxygen_bond_angstrom": 2.233, "share_of_its_oxygens_on_Si": 0.56, "share_of_its_oxygens_on_Hf": 0.4}, "Sr": {"effective_coordination_number": 4.56, "oxygen_bond_angstrom": 2.53, "share_of_its_oxygens_on_Si": 0.5, "share_of_its_oxygens_on_Hf": 0.4}}, "Si_O_Si_bridges": 40, "oxygens_on_one_Si": 15, "O_O_bonds": 0}, "structure_from_the_learned_potentials": {"cell_angstrom": [10.5, 10.5, 29.0], "elements": "O O O Si O O Si O O Si Si Si O O Si Si O Si O Si O Si Si Si O O Si O Si O O O Si Si O O Si O O Si O O Si O O O O O O O O O O Si O Si Si O O Si O O O O O O O O Si O O O O Hf Hf O O O O O O O O Hf Hf O O Hf O O O Hf O O O O Hf Hf O O O O Hf O Hf O O O Hf O Hf Hf O O O O O Hf Hf Hf O O O Hf Hf O O Hf O Hf O O O Hf O Hf O O O O Hf O Hf O O Sr O O Dy Dy Dy Sr O Dy Dy O Dy O O O O O O", "tags": "0110111100111100010000100000110111010111101111010000110011100111100010102121122122212112121111111122221112222122121112211221221112222211211222111111111111111111111", "positions_angstrom": [[9.99, 1.163, 5.231], [6.632, 1.722, 10.47], [7.453, 5.132, 15.357], [6.334, 0.602, 7.021], [10.131, 8.308, 9.206], [9.446, 5.279, 11.578], [0.548, 5.55, 11.458], [0.359, 9.708, 11.186], [8.33, 4.993, 7.723], [7.31, 4.896, 8.987], [10.237, 0.967, 8.516], [4.32, 8.848, 9.722], [7.205, 9.737, 10.961], [1.018, 5.083, 10.004], [10.016, 8.405, 7.611], [2.273, 7.023, 6.841], [2.165, 5.665, 5.943], [8.174, 6.252, 11.454], [5.89, 4.426, 8.307], [10.462, 2.546, 6.02], [2.137, 4.033, 8.012], [7.879, 7.685, 5.797], [5.241, 7.838, 15.786], [8.198, 4.75, 6.106], [9.816, 9.944, 7.11], [5.176, 10.099, 6.469], [4.969, 8.501, 6.691], [7.59, 0.715, 6.002], [8.203, 2.258, 10.511], [7.346, 6.121, 10.035], [8.616, 7.689, 7.235], [5.138, 6.598, 16.819], [1.146, 4.311, 14.199], [10.227, 8.247, 10.846], [2.608, 6.528, 8.366], [8.003, 3.694, 9.836], [9.007, 10.452, 5.786], [3.812, 8.216, 15.134], [1.71, 2.661, 14.007], [6.466, 0.164, 9.94], [3.887, 2.565, 15.616], [3.49, 7.952, 6.246], [6.514, 5.763, 14.219], [8.789, 7.784, 11.484], [2.221, 0.976, 11.35], [2.694, 9.135, 9.815], [8.546, 9.016, 5.034], [1.348, 4.83, 12.646], [6.987, 0.029, 8.386], [0.841, 7.789, 6.89], [8.214, 6.169, 5.264], [1.482, 3.083, 5.659], [1.092, 0.35, 8.982], [1.726, 10.297, 10.419], [6.249, 7.796, 5.953], [5.566, 3.624, 6.908], [2.455, 5.086, 9.216], [7.154, 6.08, 12.69], [9.019, 1.209, 9.46], [2.477, 4.132, 6.427], [10.492, 2.224, 7.603], [9.03, 2.162, 11.837], [4.85, 10.442, 9.821], [4.791, 8.088, 11.027], [6.264, 7.416, 14.543], [5.664, 2.043, 7.221], [4.088, 3.887, 6.28], [4.992, 8.235, 8.28], [2.403, 1.986, 15.373], [6.736, 4.058, 5.86], [3.592, 4.54, 10.162], [9.41, 3.754, 5.676], [3.595, 0.437, 21.952], [9.134, 0.445, 19.868], [2.182, 5.694, 22.437], [5.282, 3.866, 18.05], [2.465, 9.176, 20.331], [8.803, 2.195, 23.917], [8.805, 9.191, 23.918], [2.449, 5.667, 20.346], [1.067, 0.444, 22.152], [6.318, 3.945, 22.152], [0.745, 9.195, 23.964], [1.204, 2.13, 18.552], [10.099, 0.443, 23.544], [4.951, 9.039, 19.699], [5.268, 0.545, 18.162], [2.183, 9.194, 22.438], [7.988, 3.799, 18.13], [8.804, 5.695, 23.919], [0.43, 9.718, 13.988], [9.148, 3.917, 19.837], [7.712, 2.185, 20.226], [7.672, 9.241, 20.32], [4.971, 5.833, 19.728], [7.866, 0.366, 18.257], [3.751, 7.407, 19.904], [6.502, 2.226, 18.43], [8.846, 7.438, 21.96], [3.553, 9.191, 23.91], [8.847, 0.439, 21.961], [0.745, 2.195, 23.965], [1.2, 9.138, 18.639], [2.502, 7.389, 18.367], [1.173, 5.688, 18.733], [6.319, 0.446, 22.152], [3.594, 3.941, 21.954], [1.066, 3.944, 22.149], [4.847, 7.444, 23.539], [10.256, 2.174, 20.073], [7.435, 9.195, 22.445], [2.181, 2.195, 22.437], [10.204, 9.161, 20.068], [5.993, 2.194, 23.966], [10.26, 5.659, 20.186], [10.489, 0.423, 18.277], [1.057, 9.062, 16.595], [4.846, 0.443, 23.538], [10.099, 3.943, 23.543], [2.005, 9.156, 14.973], [2.491, 2.258, 20.197], [1.068, 7.443, 22.151], [6.32, 7.445, 22.154], [3.943, 3.99, 19.74], [4.847, 3.943, 23.538], [5.993, 5.693, 23.966], [2.666, 4.209, 18.196], [6.561, 9.349, 18.535], [7.757, 5.66, 20.216], [7.433, 2.195, 22.444], [3.552, 2.192, 23.908], [3.554, 5.695, 23.909], [0.746, 5.693, 23.964], [10.099, 7.443, 23.543], [2.503, 0.379, 18.384], [9.053, 7.409, 19.832], [3.596, 7.439, 21.953], [5.001, 2.236, 19.979], [7.665, 7.639, 18.274], [8.844, 3.942, 21.961], [7.434, 5.694, 22.446], [5.993, 9.196, 23.965], [3.886, 0.49, 19.777], [6.784, 2.051, 16.39], [10.127, 4.247, 14.592], [4.045, 2.586, 11.29], [1.335, 2.155, 16.53], [9.308, 1.492, 14.832], [8.637, 3.327, 15.837], [6.65, 5.636, 18.223], [4.018, 4.692, 16.117], [9.351, 10.109, 16.133], [5.104, 5.027, 14.198], [6.138, 8.766, 12.554], [5.26, 0.706, 15.615], [5.96, 9.117, 16.506], [10.491, 1.213, 13.126], [2.119, 5.048, 15.224], [0.107, 3.963, 18.298], [2.829, 0.432, 15.054], [5.659, 10.427, 13.709], [0.769, 7.174, 11.461], [10.467, 7.333, 18.333]]}, "structure_after_r2SCAN": {"cell_angstrom": [10.5, 10.5, 29.0], "elements": "O O O Si O O Si O O Si Si Si O O Si Si O Si O Si O Si Si Si O O Si O Si O O O Si Si O O Si O O Si O O Si O O O O O O O O O O Si O Si Si O O Si O O O O O O O O Si O O O O Hf Hf O O O O O O O O Hf Hf O O Hf O O O Hf O O O O Hf Hf O O O O Hf O Hf O O O Hf O Hf Hf O O O O O Hf Hf Hf O O O Hf Hf O O Hf O Hf O O O Hf O Hf O O O O Hf O Hf O O Sr O O Dy Dy Dy Sr O Dy Dy O Dy O O O O O O", "tags": "0110111100111100010000100000110111010111101111010000110011100111100010102121122122212112121111111122221112222122121112211221221112222211211222111111111111111111111", "positions_angstrom": [[9.99, 1.163, 5.231], [6.705, 1.648, 10.508], [7.315, 4.846, 15.214], [6.334, 0.602, 7.021], [10.096, 8.255, 9.205], [9.567, 5.22, 11.524], [0.638, 5.573, 11.403], [0.319, 9.732, 11.091], [8.33, 4.993, 7.723], [7.31, 4.896, 8.987], [10.269, 0.96, 8.509], [4.351, 8.803, 9.74], [7.349, 9.634, 10.831], [1.05, 5.083, 9.952], [10.016, 8.405, 7.611], [2.273, 7.023, 6.841], [2.165, 5.665, 5.943], [8.27, 6.134, 11.396], [5.89, 4.426, 8.307], [10.462, 2.546, 6.02], [2.137, 4.033, 8.012], [7.879, 7.685, 5.797], [5.178, 7.561, 15.494], [8.198, 4.75, 6.106], [9.816, 9.944, 7.11], [5.176, 10.099, 6.469], [4.969, 8.501, 6.691], [7.59, 0.715, 6.002], [8.224, 2.246, 10.515], [7.429, 6.15, 9.988], [8.616, 7.689, 7.235], [5.1, 6.278, 16.476], [1.172, 4.193, 14.06], [10.209, 8.246, 10.843], [2.608, 6.528, 8.366], [7.979, 3.691, 9.851], [9.007, 10.452, 5.786], [3.796, 8.017, 14.817], [1.73, 2.586, 13.674], [6.507, 0.128, 9.953], [3.951, 2.244, 15.12], [3.49, 7.952, 6.246], [6.463, 5.449, 13.988], [8.814, 7.698, 11.558], [2.12, 0.992, 11.356], [2.726, 9.122, 9.866], [8.546, 9.016, 5.034], [1.508, 4.872, 12.567], [6.987, 0.029, 8.386], [0.841, 7.789, 6.89], [8.214, 6.169, 5.264], [1.482, 3.083, 5.659], [1.131, 0.311, 8.914], [1.748, 10.309, 10.375], [6.249, 7.796, 5.953], [5.566, 3.624, 6.908], [2.494, 5.092, 9.194], [7.234, 5.742, 12.552], [9.072, 1.216, 9.464], [2.477, 4.132, 6.427], [10.492, 2.224, 7.603], [9.074, 2.178, 11.829], [4.912, 10.347, 9.887], [4.818, 7.945, 10.984], [6.175, 7.079, 14.262], [5.664, 2.043, 7.221], [4.088, 3.887, 6.28], [4.992, 8.235, 8.28], [2.432, 1.732, 14.938], [6.736, 4.058, 5.86], [3.627, 4.642, 10.172], [9.41, 3.754, 5.676], [3.762, 0.18, 21.549], [9.284, 0.197, 19.473], [2.35, 5.436, 22.034], [5.394, 3.575, 17.667], [2.616, 8.936, 19.92], [8.97, 1.938, 23.514], [8.972, 8.934, 23.515], [2.599, 5.404, 19.93], [1.235, 0.187, 21.749], [6.486, 3.688, 21.749], [0.913, 8.938, 23.561], [1.347, 1.893, 18.18], [10.266, 0.186, 23.141], [5.09, 8.768, 19.337], [5.398, 0.282, 17.81], [2.351, 8.936, 22.034], [8.098, 3.511, 17.744], [8.971, 5.438, 23.516], [0.274, 9.364, 13.679], [9.291, 3.674, 19.44], [7.868, 1.926, 19.838], [7.83, 8.976, 19.921], [5.117, 5.57, 19.288], [7.986, 0.107, 17.875], [3.89, 7.132, 19.505], [6.631, 1.948, 18.088], [9.014, 7.181, 21.557], [3.721, 8.934, 23.507], [9.014, 0.182, 21.558], [0.912, 1.937, 23.562], [1.339, 8.892, 18.251], [2.621, 7.137, 17.979], [1.295, 5.442, 18.316], [6.487, 0.189, 21.749], [3.761, 3.684, 21.551], [1.233, 3.686, 21.746], [5.014, 7.186, 23.136], [10.409, 1.935, 19.686], [7.602, 8.938, 22.042], [2.349, 1.938, 22.034], [10.352, 8.903, 19.667], [6.16, 1.937, 23.562], [10.415, 5.422, 19.776], [10.632, 0.181, 17.899], [1.178, 8.859, 16.214], [5.014, 0.186, 23.134], [10.266, 3.686, 23.14], [1.958, 8.875, 14.524], [2.647, 1.988, 19.812], [1.236, 7.186, 21.748], [6.487, 7.188, 21.751], [4.09, 3.725, 19.383], [5.014, 3.686, 23.135], [6.161, 5.436, 23.563], [2.795, 3.887, 17.836], [6.687, 9.076, 18.183], [7.907, 5.394, 19.777], [7.601, 1.938, 22.041], [3.719, 1.935, 23.505], [3.721, 5.438, 23.506], [0.914, 5.435, 23.561], [10.266, 7.186, 23.14], [2.655, 0.138, 17.973], [9.187, 7.157, 19.418], [3.763, 7.182, 21.55], [5.158, 1.975, 19.622], [7.781, 7.383, 17.861], [9.011, 3.685, 21.558], [7.601, 5.437, 22.043], [6.16, 8.939, 23.562], [4.011, 0.22, 19.396], [6.844, 1.763, 16.017], [10.142, 4.162, 14.379], [3.672, 3.217, 12.056], [1.468, 1.917, 16.163], [9.505, 1.283, 14.639], [8.678, 3.059, 15.534], [6.785, 5.37, 17.773], [4.121, 4.306, 15.882], [9.406, 9.811, 15.803], [5.112, 4.599, 13.774], [6.342, 8.53, 12.365], [5.306, 0.402, 15.37], [5.934, 8.795, 16.228], [10.561, 0.956, 12.842], [2.164, 4.815, 15.141], [0.22, 3.718, 17.892], [2.69, 0.204, 14.432], [5.917, 10.137, 13.553], [0.809, 7.2, 11.422], [10.584, 7.089, 17.913]]}, "notes_on_the_results": {"known_limit": "Where our DFT code holds a lanthanide's 4f shell in the core, it uses pslibrary's PAW files with an added f projector. That projector was set by agreement with VASP, so a repeat in VASP isn't wholly independent. "}, "run_times": ["melt and quench of 2 cells with the learned potential PET-MAD, 64 runs (163 atoms): 3,008 to 5,317 s each on 4 vCPUs (AMD EPYC, Intel Xeon).", "r²SCAN relaxation in our DFT code, 128 runs (163 atoms): 132 to 800 s each on 16 vCPUs (AMD EPYC, Intel Xeon).", "HSE06 single point in our DFT code, 4 runs (163 atoms): 485 to 1,202 s each on 16 vCPUs (AMD EPYC, Intel Xeon)."]}